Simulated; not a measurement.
{"formula": "FeS6F2", "space_group": "P-1", "property": "refractive index and optical absorption", "method": {"name": "r²SCAN+rVV10 by independent particles, moved to HSE06's gap, without excitons, local fields, phonons or spin–orbit coupling", "program": "dft", "known_error": "We have no test on magnets, and in our tests on 54 other crystals with direct gaps over 1.2 eV, it missed the refractive index measured below the gap by 3% on average."}, "notes": ["In a magnet one shift for all transitions is crude, and those within an ion's own shell, which colour many such crystals, are missing. Local fields would lower the index and the absorption most for light polarised perpendicular to its chains.", "The onsets share the error of HSE06's gap. In our tests on 44 magnetic insulators of 3d metals, HSE06 missed the measured gap, mostly an edge of absorption, by 0.7 eV on average, and was usually too wide.", "The remaining notes are on the crystal's structure and ground state.", "Without a U, the gap in r²SCAN+rVV10 of a compound with moments on an open d shell can be several times too narrow.", "r²SCAN+rVV10 can choose the wrong magnetic order, or give one to a crystal that really has none."], "values": {"refractive_index_at_long_wavelengths": 2.29, "electronic_permittivity": 5.27, "refractive_index_at_589_nm": 2.45, "refractive_index_at_589_nm_by_polarisation": {"at 3° from a": 2.04, "at 37° from b": 2.42, "at 48° from c": 2.82}, "birefringence_at_long_wavelengths": 0.581, "birefringence_at_589_nm": 0.777, "abbe_number": null, "onset_of_direct_absorption_at_1_per_μm_eV": 2.51, "onset_above_band_gap_eV": 0.09, "onset_of_direct_absorption_at_10_per_μm_eV": 3.2, "direct_absorption_at_589_nm_per_μm": 0, "efficiency_of_an_ideal_solar_cell_0.5_μm_thick_by_direct_absorption_percent": 12.4}, "structure": {"cell": {"a": 3.668, "b": 6.701, "c": 6.993, "alpha": 77.53, "beta": 84.22, "gamma": 84.1}, "sites": [["Fe", "1a", 0, 0, 0], ["S", "2i", 0.0547, 0.757, 0.5738], ["S", "2i", 0.1414, 0.2638, 0.693], ["S", "2i", 0.1706, 0.4828, 0.2332], ["F", "2i", 0.4309, 0.8471, 0.9284]], "relaxed_in": "r²SCAN+rVV10", "starting_structure": "a calculated one from the Alexandria database"}, "ground_state": {"method": "r²SCAN+rVV10", "program": "dft", "energy_above_hull_meV_per_atom": 212, "magnetic_order": "antiferromagnetic"}, "notes_on_the_results": {"notes": ["Every transition is moved up by 1.11 eV, which makes the least direct gap 2.43 eV, as in HSE06. That is also its band gap.", "The transition across r²SCAN+rVV10's least direct gap is forbidden or nearly so: its Kane energy 2|p|²/m is under 0.01 eV. The first transition at that point whose mean Kane energy is 1 eV or more lies 2.99 eV higher.", "Some polarisation reaches 1 per μm at 2.46 eV, and at 3.05 eV all of them do, a spread of 0.59 eV. The first polarisation lies at 46° from c and the last at 27° from a, 83° apart.", "Up to 9 eV, the mean ε₂, smoothed, has peaks of 6.6 at 5.7 eV and 5.8 at 6.9 eV.", "The mean index rises by 0.2796 from 656 to 486 nm, for an Abbe number of 5.2, which doesn't count, since the crystal absorbs at or near those wavelengths.", "Sunlight (AM1.5G) offers 7.2 mA/cm² above the band gap of 2.43 eV, of which a film 500 nm thick on a mirror, with no reflection at its front, absorbs 6.3. With only the radiative loss of a perfect absorber with that gap, a film's efficiency would be 12.4%."]}, "run_times": {"this_property": ["HSE06 single point with band energies (18 atoms, 3×3×3 k-mesh, bands at 7 k-points, spin-polarised): 53 s on 16 vCPUs (AMD EPYC).", "r²SCAN+rVV10 single point with independent-particle optics, 2 runs (18 atoms, 5×5×5 k-mesh, spin-polarised): 65 s (1 k-point for the optics, 35 empty bands) and 11 min (76 empty bands) on 16 vCPUs (AMD EPYC).", "Together these used 3.5 vCPU-hours."]}}